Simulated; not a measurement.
{"fragment": "RuO", "formula": "RuO", "covered_by": "O*, 22 in the cell, or 20.5 a nm²", "face": "RuAl(100)", "about": "Part of a network of reactions for the thermal atomic layer deposition of RuAl on itself. The slab was cut from the crystal at rev-vdW-DF2's lattice (a = 2.993 Å), and is 8.8 Å thick, with its lowest 57% of atoms held and Al outermost. In rev-vdW-DF2 it had the lowest surface energy of 8 endings of 5 low-index faces that aren't polar, each in its smallest cell, at chemical potentials midway between those of the film's equilibria with its two neighbouring solids. In rev-vdW-DF2's tests of this slab with Cl, CO and an adatom, a finer k-mesh than the energies' moved an energy of adsorption by up to 0.02 eV (0.9%), a wider cell (where the site was the same) by 0.02 eV (0.9%), and more held layers by 0.02 eV (1.2%), where the percentages are of those energies' mean size.", "method": "Plane-wave PAW DFT in our DFT code. rev-vdW-DF2 made the structures and vibrations, from starts that learned potentials proposed, and r²SCAN+rVV10, optB88-vdW and RPBE are single points on those structures. optB88-vdW is close kin to rev-vdW-DF2, so their agreement shows little. RPBE has no dispersion, so it binds large fragments too weakly, to the slab and to each other. A star marks what is adsorbed. Energies are electronic, with no zero-point energy unless they say so. PET-MAD ran with D3 dispersion. The slab is Al48Ru36, with its lowest 48 atoms held, in a cell of 1.07 nm² by 25 Å, with a dipole correction. Its k-mesh is 2×2 shifted for structures and 3×3 for energies, which are extrapolated from a Gaussian smearing of 0.2 eV. Each energy had a search for lower electronic states. rev-vdW-DF2's also tested for a magnet, and the other methods have spin only where it found one. In a bond or a structure the slab's atoms are marked (s) and the layer's (l), and z is from the slab's highest atom under the layer alone. Atoms count as bonded within 1.22 times the sum of their covalent radii plus 0.1 Å, and hollows of different stacking aren't told apart. Wavenumbers are with the slab held still, so by the reduced mass the stretch of a bond to one of its atoms is too low, by up to about half where that atom is much the lighter. The layer is held still too, so the stretch of a heavy atom's bond to one of its light atoms can be several times too low. The layer's copies are spectators, and whatever the equation names is added to them. Every structure has that same count, which stay whole on the slab but are arranged anew, and its energy is taken against the layer alone, as its own search arranged it, which needn't be the lowest way. What is added can squeeze the spectators into the rest of a small cell, which can cost more than on a wide face at this coverage. Only a metal atom that is added, bare or in a complex, may bond to spectators, and not if one of its ligands is their like. Any other bond to one counts as another species, and so as another step. Whether such a layer would form, or last at a process's temperature, isn't tested here.", "the_layer_alone_in_rev-vdW-DF2": {"copies_by_their_bonds": {"O to 2 Al and 2 Ru": 10, "O to 2 Al": 8, "O to 3 Al": 3, "O to 3 Al and 1 Ru": 1}, "copies_under_a_slab_atom": 10, "it_rebuilds_the_face": "It moves atoms of the slab by up to about 1.5 Å."}, "known_errors": ["Against 9 binding energies of H, O and small molecules on Ru, Rh and Ir, derived from measurements, the mean absolute error was 0.33 eV (29% of the mean size) in rev-vdW-DF2, 0.49 (43%) in r²SCAN+rVV10, 0.33 (29%) in optB88-vdW and 0.29 (25%) in RPBE. In rev-vdW-DF2, all of them were too strong. RPBE's error is mostly that of NH₃ and two alkanes, which it binds too weakly or not at all. In rev-vdW-DF2, 7 differences between them of over 0.2 eV (0.61 on average) were 25% off, and 100% had the right sign. So rev-vdW-DF2 missed our pass mark (0.2 eV and 25%, with differences under 50% off and 85% right in sign). Trends between faces are barely tested. No measured case had a halogen, a precursor or a large ligand, or was on Mo or a compound.", "In all 26 whole reactions that were checked against tabulated enthalpies (of metal halides, carbonyls and RuO₄), all four methods put the way from the gaseous precursor to the film too far uphill, by a mean 1.6 to 1.9 eV a molecule (47% to 57% of the mean size). Their spread doesn't show this error, and how it's shared among the steps is unknown.", "That check is of clean faces. Among spectators only two values were checked, water's binding among O on Ru and CO's barrier to burning among O on Rh (with 0.44 of a layer, against the measured 0.5), and the mean absolute error was 0.18 eV (20% of the mean size) in rev-vdW-DF2, 0.33 (37%) in r²SCAN+rVV10, 0.18 (21%) in optB88-vdW and 0.27 (30%) in RPBE. These are too few for a pass.", "A lower arrangement may exist. A fragment that is no step's reactant has seldom had such a start.", "Of 161 random states and tops on covered faces, a search twice as long from another seed found one lower by over 0.1 eV for 29 (18%), by 1.12 eV at most, and only a higher one for 25. It found one for 1 of the 2 that had none.", "In 14 random cases with no spin in the narrower cells, VASP's r²SCAN+rVV10 gave the saddles' heights over their two ends within 0.008 eV of this program's on average (1.0% of their mean size), and 0.04 eV at worst."], "search": "The learned potential PET-MAD relaxed 56 starts, and then 32 changes to the lowest. Some were set aside, as it bonded to a spectator (25 starts); two spectators came within bonding distance (18 starts); one of the slab's atoms left its site (10 starts). Another learned potential relaxed the lowest again. DFT relaxed 1 of the proposed structures.", "reaction": "Ru(solid) + H2O(g) → RuO* + H2(g)", "its_energy_eV": {"covered": {"rev-vdW-DF2": 1.67, "r²SCAN+rVV10": 0.82, "optB88-vdW": 1.08, "RPBE": 1.96, "range": "1.14 eV, 82% of their mean size (0.85 eV without RPBE)", "signs": "agree"}, "clean": {"rev-vdW-DF2": 0.86, "r²SCAN+rVV10": 1.09, "optB88-vdW": 0.58, "RPBE": 0.85}}, "rise_from_the_clean_face_eV": {"rev-vdW-DF2": 0.81, "r²SCAN+rVV10": -0.27, "optB88-vdW": 0.49, "RPBE": 1.11, "range": "1.38 eV, 206% of their mean size (1.08 eV without RPBE)", "signs": "differ"}, "in_rev-vdW-DF2": {"bonded": "Ru to 4 Al; O to 2 Al", "bonded_on_the_clean_face": "Ru to 4 Al and 1 Ru; O to 2 Al", "bonds_to_the_slab_Å": {"Ru1–Al(s)": [2.43, 2.43, 3.09, 3.1], "O2–Al(s)": [1.77, 1.77]}, "own_bonds_Å": {"Ru1–O2": 2.05}, "bader_charge_e": -1.93, "bader_charges_e": {"Ru1": -0.47, "O2": -1.47}, "work_function_eV": {"the_layer_alone": 6.69, "with_it": 6.28}, "moment_of_the_cell_μB": 1.25, "wavenumbers_cm-1": "109 110 175 374 519 686", "to_the_nearest_spectators_Å": ["O2–O(l) 2.97", "O2–O(l) 2.97", "O2–O(l) 3.07"], "structure_Å": "Ru1 0.00 0.00 1.51; O2 1.55 -1.04 0.68; Al(s) 0.09 1.70 -0.22; Al(s) 2.57 0.11 -0.19; Al(s) -1.54 -0.74 -0.21; Al(s) 0.88 -2.43 -0.19; O(l) 2.15 -3.22 -1.25; O(l) 3.79 -0.76 -1.25; O(l) 4.10 -2.74 0.65"}, "notes_on_the_results": {"doubts": ["RuO*, with the layer, moves an atom of the slab by about 1.31 Å, so it doesn't simply lie on the face as that was cut."]}, "run_times": ["a search for a fragment's layers with the learned potential PET-MAD (109 atoms): 3,048 s on 16 vCPUs (AMD EPYC).", "anneals by molecular dynamics, and relaxations with a learned potential, and not DFT (106 atoms): 99 s on one shared H100.", "relaxations with a learned potential, and not DFT, 2 runs (106 to 108 atoms): 1 to 2 s each on one shared H100.", "rev-vdW-DF2 relaxation of a slab in our DFT code, 6 runs (106 to 108 atoms): 50 to 233 s each on 16 vCPUs (AMD EPYC, Intel Xeon).", "rev-vdW-DF2 single point on a slab in our DFT code, with a search for lower electronic states, 2 runs (106 atoms): 62 to 265 s each on 16 vCPUs (AMD EPYC, Intel Xeon).", "a search for a fragment's poses with the learned potential PET-MAD (86 atoms): 141 s on 16 vCPUs (AMD EPYC).", "a search for a fragment's poses among spectators with the learned potential PET-MAD (108 atoms): 519 s on 16 vCPUs (AMD EPYC).", "r²SCAN+rVV10 single point on a slab in our DFT code, with a search for lower electronic states (106 atoms): 94 s on 16 vCPUs (AMD EPYC).", "optB88-vdW single point on a slab in our DFT code, with a search for lower electronic states (106 atoms): 42 s on 16 vCPUs (AMD EPYC).", "RPBE single point on a slab in our DFT code, with a search for lower electronic states (106 atoms): 39 s on 16 vCPUs (AMD EPYC).", "rev-vdW-DF2 single point on a slab in our DFT code, with a search for lower electronic states (108 atoms): 334 s on 32 vCPUs (Intel Xeon).", "rev-vdW-DF2 force constants of an adsorbate by finite differences in our DFT code (108 atoms): 1,032 s on 16 vCPUs (Intel Xeon).", "r²SCAN+rVV10 single point on a slab in our DFT code, with a search for lower electronic states (108 atoms): 1,180 s on 32 vCPUs (Intel Xeon).", "optB88-vdW single point on a slab in our DFT code, with a search for lower electronic states (108 atoms): 236 s on 32 vCPUs (AMD EPYC).", "RPBE single point on a slab in our DFT code, with a search for lower electronic states (108 atoms): 281 s on 32 vCPUs (Intel Xeon)."]}